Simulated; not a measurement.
{"formula": "La4Ti3O12", "space_group": "P-1", "property": "refractive index and optical absorption", "method": {"name": "r²SCAN by independent particles, moved to HSE06's gap, without excitons, local fields, phonons or spin–orbit coupling", "program": "dft", "known_error": "In our tests on 54 crystals with direct gaps over 1.2 eV, it missed the refractive index measured below the gap by 3% on average, while Abbe numbers were about a quarter too high, and absorption near the edge was often only half the measured."}, "notes": ["r²SCAN misplaces the f levels of La, so the transitions from or to them are unreliable.", "The onsets share the error of HSE06's gap. In our tests on 35 oxides of early transition metals to which it gave over 4 eV, HSE06's gap was always wider than the measured one, mostly an edge of absorption, by 1.0 eV on average.", "Coordinates of k are in the reciprocal axes of the conventional cell.", "The remaining notes are on the crystal's structure and ground state.", "In a wide-gap oxide of Ti, V, Nb, Ta, Mo or W, the gap in r²SCAN is typically 0 to 15% below the measured edge of absorption, by our tests."], "caution": "The crystal's structure or ground state is in some doubt; see the notes after the results.", "values": {"refractive_index_at_long_wavelengths": 2.06, "electronic_permittivity": 4.23, "refractive_index_at_589_nm": 2.1, "refractive_index_at_589_nm_by_polarisation": {"at 57° from c": 2.06, "at 21° from a": 2.12, "at 37° from b": 2.13}, "birefringence_at_long_wavelengths": 0.064, "birefringence_at_589_nm": 0.072, "abbe_number": 32, "onset_of_direct_absorption_at_1_per_μm_eV": 5.01, "onset_above_band_gap_eV": 0.15, "onset_of_direct_absorption_at_10_per_μm_eV": 5.28, "direct_absorption_at_589_nm_per_μm": 0, "efficiency_of_an_ideal_solar_cell_0.5_μm_thick_by_direct_absorption_percent": 0.0}, "structure": {"cell": {"a": 6.61, "b": 6.681, "c": 13.215, "alpha": 98.2, "beta": 106.59, "gamma": 95.75}, "sites": [["La", "2i", 0.1134, 0.1314, 0.4108], ["La", "2i", 0.2392, 0.4113, 0.6923], ["La", "2i", 0.2099, 0.396, 0.1767], ["La", "2i", 0.3754, 0.7203, 0.9631], ["Ti", "2i", 0.0468, 0.1607, 0.888], ["Ti", "2i", 0.3188, 0.6389, 0.4418], ["Ti", "2i", 0.505, 0.9822, 0.7021], ["O", "2i", 0.0385, 0.7621, 0.9965], ["O", "2i", 0.0926, 0.4039, 0.8445], ["O", "2i", 0.1031, 0.4291, 0.3377], ["O", "2i", 0.094, 0.7804, 0.4552], ["O", "2i", 0.1673, 0.0225, 0.2211], ["O", "2i", 0.2381, 0.0565, 0.6832], ["O", "2i", 0.4513, 0.5454, 0.1058], ["O", "2i", 0.342, 0.441, 0.5333], ["O", "2i", 0.2976, 0.0696, 0.9363], ["O", "2i", 0.3949, 0.7249, 0.3204], ["O", "2i", 0.455, 0.7601, 0.7703], ["O", "2i", 0.494, 0.1438, 0.4256]], "relaxed_in": "r²SCAN", "starting_structure": "a guess, made by putting other elements into a known structure and scaling its cell"}, "ground_state": {"method": "r²SCAN", "program": "dft", "energy_above_hull_meV_per_atom": 101, "magnetic_order": "none"}, "notes_on_the_results": {"notes": ["Every transition is moved up by 1.24 eV, which makes the least direct gap 4.98 eV, as in HSE06. The band gap in HSE06 is 4.86 eV, and without phonons nothing is absorbed between the two.", "The transition across r²SCAN's least direct gap, at the zone-boundary point k = (0, 0.5, 0), is weak: its Kane energy 2|p|²/m is 0.02 eV, as a mean over polarisations. The first transition at that point whose mean Kane energy is 1 eV or more lies 0.80 eV higher.", "Some polarisation reaches 1 per μm at 4.98 eV, and at 5.11 eV all of them do, a spread of 0.13 eV. The first polarisation lies at 23° from b and the last at 46° from c, 37° apart. In between, the strongest absorption falls back to 1.6 per μm, at 5.06 eV.", "Up to 12 eV, the mean ε₂, smoothed by 0.1 eV, has a peak of 5.4 at 8.9 eV.", "The remaining notes are on the crystal's structure and ground state.", "The crystal's relaxation moved far from the starting structure.", "Another structure of this formula, a measured one (COD 1526720) in space group R-3, lies 92 meV per atom below the crystal."]}, "run_times": {"this_property": ["HSE06 single point with band energies (38 atoms, 12 k-points, bands at 8 k-points): 52 s on 16 vCPUs (AMD EPYC).", "r²SCAN single point with independent-particle optics (38 atoms, 40 k-points, 20-point k-mesh for the optics, 394 bands, k·p interpolation between the k-points): 79 s on 16 vCPUs (AMD EPYC).", "r²SCAN single point with independent-particle optics (38 atoms, 40 k-points, 1 k-point for the optics, 192 empty bands): 50 s on 16 vCPUs (AMD EPYC).", "Together these used 48 vCPU-minutes."]}}